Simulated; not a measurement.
{"formula": "BiAu3O6", "space_group": "C2/m", "property": "band gap under pressure", "method": {"name": "r²SCAN, from cells of slightly less and more volume with the shape and atoms relaxed, at 0 K", "program": "dft", "known_error": "In our tests of r²SCAN on nine mostly stiff crystals without moments, the gap's dE/d ln V was on average 1.0 eV from the measured one and its dE/dP 7 meV per GPa, though a soft crystal's error per GPa can be many times that."}, "notes": ["The slopes leave out spin–orbit coupling, which can change them."], "caution": "Some of these results are doubtful; see the notes after them.", "structure": {"cell": {"a": 10.255, "b": 6.961, "c": 4.102, "beta": 94.91}, "sites": [["Bi", "2a", 0, 0, 0], ["Au", "2b", 0, 0.5, 0], ["Au", "4f", 0.25, 0.25, 0.5], ["O", "4i", 0.1521, 0, 0.555], ["O", "8j", 0.1233, 0.286, 0.1115]], "relaxed_in": "r²SCAN", "starting_structure": "a guess, made by putting other elements into another crystal's structure, and relaxing or resizing it with learned potentials"}, "values": {"gap_slope_with_pressure_meV_per_GPa": -10.8, "gap_slope_with_log_volume_eV": 1.04, "least_direct_gap_slope_with_log_volume_eV": 0.72, "hydrostatic_bulk_modulus_GPa": 96.1}, "ground_state": {"method": "r²SCAN", "program": "dft", "energy_above_hull_meV_per_atom": 0, "band_gap_eV": 0.4, "band_gap_with_spin_orbit_eV": 0.41, "magnetic_order": "none"}, "notes_on_the_results": {"notes": ["With 2% less and more volume (steps of 0.02 in ln V), and the shape and atoms relaxed, the pressure changes by +2.08 and −1.77 GPa, which is a bulk modulus of 96.1 GPa. Each 1% of volume changes a by 0.24%, b by 0.07% and c by 0.73%, and the angles too.", "The r²SCAN gap changes by −17 meV when squeezed and by +24 meV when stretched, so dE/d ln V is 1.04 eV and dE/dP is −10.8 meV per GPa.", "The least direct gap changes by −12 meV when squeezed and by +17 meV when stretched, so its dE/d ln V is 0.72 eV and its dE/dP is −7.5 meV per GPa.", "A slope of under 1 eV in the volume is within the method's error, so even its sign is unsure.", "The remaining notes are on the crystal's structure and ground state.", "The crystal's relaxation began in space group P-1 with 10 atoms in the primitive cell, and ended within 0.03 Å of the higher symmetry of space group C2/m.", "In r²SCAN, a gap as narrow as this crystal's is often half the real one, or less."]}, "run_times": {"this_property": ["r²SCAN relaxation in a fixed cell, 9 runs (10 atoms, 288 k-points): from 14 s (1 step) to 34 s (4 steps) on 16 vCPUs (AMD EPYC), summing to 3.1 min.", "r²SCAN single point with band energies, 3 runs (10 atoms, 160 k-points, bands at 118 k-points): 7 to 14 s each on 16 vCPUs (AMD EPYC), summing to 34 s.", "Together these used 58 vCPU-minutes."]}}